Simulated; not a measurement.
{"formula": "Y2Bi2O", "space_group": "C2/m", "property": "orbital make-up of the electronic states", "method": {"name": "r²SCAN+rVV10, with Löwdin's projections of the states", "program": "our DFT code", "known_error": "In our tests on 61 crystals, our DFT code and VASP agreed within 0.05 eV on a centre and 1 point on a share nine times in ten, but another choice of orbitals often changes a share by 10 to 60% of itself, and typically moves a centre by 0.1 eV, or by 0.3 for an early metal's d and 0.7 for a metal's p."}, "notes": ["Our DFT code projects the states on free atoms' orbitals, made orthogonal by Löwdin's method, and our own script averages over energy, so counts and shares are approximate.", "A shell's centre is the mean energy of the middle 80% of its filled states, over all its element's atoms, and its marks are the means around their 10% and 90% points. Its count includes its share of the bonds, so a formally empty shell has one too.", "What a shell has below the lowest energy that is counted, as in the 2s bands of N, O and F, is left out, so its count can be short.", "Energies are from the Fermi level, and states are counted down to −12 eV, or −17 for Bi 6s. A shell may have gaps between its marks, so its centre is a mean and needn't be a level. Weight in a distant band can pull a mark far out, and the centre too.", "Densities of states are of both spins, and are converged to about 5%, except beside narrow peaks and in dips. Those at the Fermi level are averaged over about 0.1 eV, so beside a steep edge they take in its tail.", "The rest of the states lies in shells that aren't named, such as most elements' outer s, or in no orbital, as between the atoms. Most metals' empty p shells aren't projected on, so their neighbours' counts and shares take in part of that weight.", "The d shell of Y is wide enough to take in part of the neighbours' states, so its weight in the filled states and at the Fermi level can be too high.", "These states are calculated without spin–orbit coupling, which would split Bi 6p."], "values": {"filled_shells": {"Y 4d": {"electrons_per_atom": 1.7, "centre_eV": -3.48, "lower_mark_eV": -8.2, "upper_mark_eV": -1.0}, "Bi 6s": {"electrons_per_atom": 1.7, "centre_eV": -11.03, "lower_mark_eV": -12.0, "upper_mark_eV": -8.3}, "Bi 6p": {"electrons_per_atom": 3.6, "centre_eV": -2.53, "lower_mark_eV": -4.3, "upper_mark_eV": -1.1}, "O 2p": {"electrons_per_atom": 4.9, "centre_eV": -5.47, "lower_mark_eV": -6.1, "upper_mark_eV": -4.3}}, "states_at_the_fermi_level_per_eV_per_atom": 0.22, "mean_states_per_eV_per_atom_in_ranges_from_the_fermi_level": {"−1.5 to 0 eV": 0.31, "−0.3 to 0 eV": 0.17, "0 to 0.3 eV": 0.32, "0 to 1.5 eV": 0.38}, "shares_at_the_fermi_level_percent": {"Bi 6p": 48, "Y 4d": 42, "Bi 6s": 3, "O 2p": 2, "the rest": 6}, "states_at_the_fermi_level_per_eV_per_atom_of_its_element": {"Y 4d": 0.22, "Bi 6s": 0.017, "Bi 6p": 0.26, "O 2p": 0.016}}, "structure": {"cell": {"a": 13.228, "b": 4.113, "c": 11.199, "beta": 123.16}, "sites": [["Y", "4i", 0.0338, 0, 0.1951], ["Y", "4i", 0.1961, 0, 0.5804], ["Bi", "4i", 0.3612, 0, 0.936], ["Bi", "4i", 0.4489, 0, 0.3371], ["O", "4i", 0.2127, 0, 0.3935]], "relaxed_in": "r²SCAN+rVV10", "starting_structure": "a calculated one from the Alexandria database"}, "ground_state": {"method": "r²SCAN+rVV10", "program": "our DFT code", "energy_above_hull_meV_per_atom": 94, "magnetic_order": "none"}, "notes_on_the_results": {"notes": ["Within 1.5 eV of the Fermi level the density of states, per eV and atom and averaged over about 0.1 eV, is highest (0.67) at −1.30 eV. Within 1.5 eV of the Fermi level it is lowest (0.14) at −0.30 eV.", "The remaining notes are on the crystal's structure and ground state.", "Spin–orbit coupling takes the ground state's density of states at the Fermi level from 0.22 to 0.27 per eV per atom."]}, "run_times": {"this_property": ["Our DFT code, r²SCAN+rVV10 single point with density of states (10 atoms, 9×9×9 k-mesh, 17×17×17 k-mesh for the density of states): 1.9 min on 16 vCPUs (AMD EPYC)."]}}